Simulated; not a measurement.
{"material": "amorphous SiO₂/largely crystalline HfO₂ with an oxide layer of 50% Nb and 50% Tm", "family": "dipole layers between amorphous silica and largely crystalline hafnia", "design": {"dopant": "Tm", "codopant": "Nb", "share": 50}, "added_cations_1e14_per_cm2": {"Nb": 3.63, "Tm": 3.63}, "method": "Learned potentials made this structure. NEP89 quenched the two films, and PET-MAD relaxed them, and then, with every mass set to 25 u, melted the middle of the stack at 5000 K, held it at 3200 K for 4.5 ps, cooled it to 1400 K in 9 ps and then to 100 K, and relaxed it. r²SCAN in our DFT code at 500 eV (PAW, Γ point, dipole correction) then relaxed it for up to 12 steps, towards 0.12 eV/Å. Atoms tagged 0 stayed where the potentials put them, and those tagged 2 moved as one body. The undoped stacks' and crystalline oxides' values were calculated beforehand in our DFT code, with the same PAW files. A threshold shift is the vacuum step of a blank, which is the same stack with a layer of HfO₂, less this stack's. The learned potential is poor for open 4f shells, so it melted Lu in place of Tm, and only the DFT relaxation tells the two apart. There Tm is trivalent, with its 4f electrons held in the core, so their levels are left out of the gap.", "check_against_measurements": "This method missed its check: for six elements, differences between mean shifts were 0.32 V off, where 0.25 was allowed and predicting no change gives 0.44. That supports a large change's direction, and not its size. The other quantities are unchecked. No measured shift was compared for Nb. No measured shift was compared for Tm.", "limits": "There is no silicon channel, gate metal or fixed charge, and the layer was put at the interface by hand. The potentials have no explicit long-range electrostatics. PET-MAD's energies favour large dipoles more than r²SCAN's do, so it probably exaggerates differences between layers. The slab's free faces can set its gap. The melt's height is fixed by an assumed volume for each oxide, which the added thickness mostly repeats.", "note": "This is one small glass. Its step scatters from glass to glass by 0.6 to 1.2 V, depending on the layer, so only the mean of many is a prediction. A state's shares are as our DFT code divides it among the atoms, and another division would give other shares.", "caution": "Some of these results are doubtful; see the notes after them.", "zero_of_the_shifts": "The blank only adds HfO₂ to HfO₂, which should shift nothing, yet its vacuum step lies 0.26 ± 0.05 V from that of the stack with no layer, for an unknown cause. So the zero of these shifts is unsure by about that much, and those from the blank were mostly more negative than the measured ones. This layer's mean shift is negative from the blank and positive from the stack with no layer, so the calculation doesn't show which way it moves a threshold.", "threshold_shift_of_all_cells_V": {"mean": -0.153, "standard_error": 0.073, "cells": 128, "mean_from_the_stack_with_no_layer": 0.112}, "r2SCAN": {"vacuum_step_hafnia_less_silica_eV": -1.063, "slab_gap_eV": 3.061, "highest_filled_state_shares": {"O": 0.94, "Si": 0.0, "Hf": 0.05, "Nb": 0.0, "Tm": 0.0}, "lowest_empty_state_shares": {"O": 0.32, "Si": 0.01, "Hf": 0.04, "Nb": 0.61, "Tm": 0.02}, "threshold_shift_V": -0.795, "largest_force_left_eV_per_angstrom": 0.096, "dopants": {"Nb": {"effective_coordination_number": 4.18, "oxygen_bond_angstrom": 1.879, "share_of_its_oxygens_on_Si": 0.28, "share_of_its_oxygens_on_Hf": 0.5}, "Tm": {"effective_coordination_number": 4.93, "oxygen_bond_angstrom": 2.179, "share_of_its_oxygens_on_Si": 0.27, "share_of_its_oxygens_on_Hf": 0.47}}, "Si_O_Si_bridges": 42, "oxygens_on_one_Si": 12, "O_O_bonds": 0}, "structure_from_the_learned_potentials": {"cell_angstrom": [10.5, 10.5, 30.0], "elements": "O O Si O Si O O O O O Si Si O O O O O O O Si O O Si O O O O O Si O O O O Si O Si O Si O O Si O O O Si O O O Si O Si Si Si Si Si O O O O O O O O O Si Si Si Si O Si O Si Hf O O O Hf Hf O O O O O O Hf Hf O O O O O O O O O O O O O O O Hf Hf O O Hf Hf O O Hf Hf O O O Hf O O Hf Hf Hf O Hf O O O O O Hf O O Hf Hf O Hf O O O O Hf Hf O O Hf Hf O Nb O O O O Nb O O O O Nb O Tm Tm O Tm O O Nb O O Tm O", "tags": "000100110111100000111011001101010000010101100100101111111100111110000000112212212121222121111221222222112111122221221122112121122211211112121112111111111111111111111111", "positions_angstrom": [[3.497, 2.172, 6.498], [4.709, 10.22, 8.825], [0.591, 2.062, 8.86], [7.655, 2.65, 9.619], [2.102, 1.363, 6.508], [1.678, 7.81, 5.4], [0.926, 1.966, 10.442], [1.83, 5.698, 11.692], [9.574, 1.588, 8.516], [8.595, 0.328, 10.657], [6.937, 4.043, 10.005], [0.256, 5.855, 12.071], [7.575, 5.06, 11.031], [1.025, 2.388, 5.843], [9.637, 4.157, 6.591], [4.038, 8.484, 6.052], [7.383, 0.137, 8.467], [5.687, 0.768, 6.658], [4.903, 8.234, 10.777], [2.91, 4.523, 11.76], [10.011, 6.203, 10.671], [10.448, 8.305, 9.133], [4.353, 2.796, 10.143], [2.381, 3.472, 15.297], [1.365, 6.654, 7.781], [8.922, 6.267, 8.212], [8.166, 8.111, 10.258], [2.505, 8.346, 9.938], [2.509, 8.99, 6.158], [8.003, 6.976, 13.66], [2.26, 10.498, 5.633], [1.789, 0.412, 12.412], [4.19, 7.248, 8.429], [8.236, 1.189, 9.335], [9.948, 6.637, 5.866], [6.011, 10.142, 7.8], [7.526, 5.428, 6.172], [4.067, 8.613, 9.456], [5.747, 3.474, 6.573], [4.085, 9.744, 12.819], [4.978, 2.168, 7.113], [0.116, 7.1, 13.105], [2.181, 3.14, 12.46], [4.911, 2.234, 8.756], [9.001, 5.64, 6.72], [5.527, 7.64, 13.284], [5.216, 6.1, 6.533], [1.629, 1.094, 8.057], [10.053, 3.327, 17.39], [0.963, 3.523, 8.22], [5.291, 8.824, 12.247], [9.322, 7.165, 9.547], [2.679, 10.127, 13.508], [2.082, 1.741, 11.542], [9.286, 7.911, 13.561], [5.64, 3.456, 10.857], [10.105, 4.011, 15.906], [0.152, 1.815, 14.174], [6.573, 4.87, 8.626], [2.074, 9.091, 7.711], [6.641, 9.66, 11.915], [3.582, 1.584, 10.914], [10.363, 4.53, 12.926], [3.271, 4.029, 10.243], [8.127, 9.417, 11.288], [6.244, 4.941, 7.019], [4.938, 7.596, 7.061], [1.471, 7.997, 8.706], [6.199, 8.6, 7.333], [1.042, 6.544, 6.182], [1.518, 5.007, 5.898], [0.704, 3.779, 6.618], [8.39, 1.311, 19.44], [0.944, 2.417, 17.457], [6.347, 6.559, 22.784], [9.847, 4.036, 22.594], [6.262, 3.674, 20.42], [8.096, 5.444, 23.076], [8.092, 9.323, 24.53], [4.257, 4.512, 16.649], [6.346, 4.035, 22.593], [8.112, 2.78, 20.806], [2.846, 6.559, 22.786], [9.738, 10.187, 18.94], [4.596, 5.445, 23.076], [1.095, 0.196, 23.062], [8.099, 6.884, 24.596], [5.764, 10.019, 18.832], [9.845, 1.316, 22.776], [4.582, 5.168, 20.8], [8.195, 5.278, 20.759], [10.34, 2.09, 19.903], [6.449, 1.943, 19.245], [4.594, 9.324, 24.534], [4.596, 6.884, 24.6], [1.122, 4.966, 20.827], [6.343, 9.287, 22.581], [4.594, 4.07, 24.546], [9.846, 6.562, 22.774], [4.594, 1.628, 24.591], [9.846, 9.29, 22.579], [6.347, 8.034, 24.167], [2.903, 3.214, 17.396], [2.572, 2.107, 19.386], [2.846, 9.285, 22.58], [9.758, 8.857, 20.447], [9.778, 3.96, 20.505], [1.953, 8.953, 14.365], [4.538, 7.928, 21.044], [1.095, 5.444, 23.075], [9.846, 8.032, 24.162], [1.097, 4.07, 24.547], [1.095, 1.628, 24.593], [4.482, 3.543, 18.879], [2.846, 8.033, 24.167], [2.845, 1.311, 22.775], [1.116, 7.766, 20.476], [1.091, 0.695, 18.923], [9.846, 2.778, 24.174], [6.345, 2.777, 24.173], [4.113, 1.46, 17.209], [1.134, 6.414, 18.923], [8.094, 4.07, 24.549], [8.803, 2.387, 17.717], [2.844, 4.035, 22.591], [5.426, 9.575, 15.847], [2.468, 4.832, 18.603], [4.594, 0.195, 23.061], [1.091, 6.883, 24.597], [6.345, 1.312, 22.778], [4.57, 1.211, 19.43], [3.083, 3.831, 20.517], [8.095, 1.628, 24.595], [2.869, 8.82, 20.547], [1.136, 10.314, 20.819], [6.227, 5.209, 14.563], [9.123, 9.135, 12.523], [1.094, 9.323, 24.533], [4.618, 5.677, 18.348], [8.095, 0.198, 23.061], [8.077, 10.4, 20.926], [4.532, 10.442, 20.996], [6.127, 8.942, 20.536], [2.846, 2.777, 24.171], [4.17, 4.907, 12.686], [0.633, 3.442, 14.384], [2.985, 10.048, 18.872], [5.587, 2.099, 14.724], [7.842, 6.868, 17.159], [5.958, 7.402, 19.005], [7.759, 6.555, 18.964], [9.599, 8.557, 15.052], [10.153, 4.575, 18.506], [4.615, 2.534, 21.077], [1.119, 7.248, 16.959], [0.784, 8.704, 15.894], [3.132, 7.282, 18.876], [4.504, 8.715, 17.741], [6.558, 7.107, 15.425], [3.098, 0.697, 14.668], [6.376, 5.798, 12.584], [1.03, 10.111, 16.974], [7.912, 7.932, 20.466], [4.727, 0.765, 15.576], [6.593, 4.968, 18.783], [9.714, 7.153, 19.089], [4.55, 4.018, 14.654], [4.899, 6.918, 16.734]]}, "structure_after_r2SCAN": {"cell_angstrom": [10.5, 10.5, 30.0], "elements": "O O Si O Si O O O O O Si Si O O O O O O O Si O O Si O O O O O Si O O O O Si O Si O Si O O Si O O O Si O O O Si O Si Si Si Si Si O O O O O O O O O Si Si Si Si O Si O Si Hf O O O Hf Hf O O O O O O Hf Hf O O O O O O O O O O O O O O O Hf Hf O O Hf Hf O O Hf Hf O O O Hf O O Hf Hf Hf O Hf O O O O O Hf O O Hf Hf O Hf O O O O Hf Hf O O Hf Hf O Nb O O O O Nb O O O O Nb O Tm Tm O Tm O O Nb O O Tm O", "tags": "000100110111100000111011001101010000010101100100101111111100111110000000112212212121222121111221222222112111122221221122112121122211211112121112111111111111111111111111", "positions_angstrom": [[3.497, 2.172, 6.498], [4.709, 10.22, 8.825], [0.591, 2.062, 8.86], [7.636, 2.641, 9.602], [2.102, 1.363, 6.508], [1.678, 7.81, 5.4], [0.915, 2.004, 10.437], [1.809, 5.737, 11.618], [9.574, 1.588, 8.516], [8.602, 0.35, 10.655], [6.944, 4.038, 9.998], [0.242, 5.868, 12.032], [7.611, 5.052, 10.999], [1.025, 2.388, 5.843], [9.637, 4.157, 6.591], [4.038, 8.484, 6.052], [7.383, 0.137, 8.467], [5.687, 0.768, 6.658], [4.936, 8.246, 10.751], [2.9, 4.576, 11.69], [9.973, 6.252, 10.668], [10.448, 8.305, 9.133], [4.356, 2.822, 10.129], [2.31, 3.592, 15.195], [1.365, 6.654, 7.781], [8.922, 6.267, 8.212], [8.126, 8.14, 10.198], [2.511, 8.351, 9.932], [2.509, 8.99, 6.158], [7.983, 7.052, 13.557], [2.26, 10.498, 5.633], [1.774, 0.466, 12.39], [4.19, 7.248, 8.429], [8.236, 1.189, 9.335], [9.948, 6.637, 5.866], [6.011, 10.142, 7.8], [7.526, 5.428, 6.172], [4.068, 8.619, 9.447], [5.747, 3.474, 6.573], [4.087, 9.828, 12.714], [4.978, 2.168, 7.113], [0.127, 7.066, 13.126], [2.195, 3.202, 12.417], [4.911, 2.234, 8.756], [9.001, 5.64, 6.72], [5.479, 7.705, 13.261], [5.216, 6.1, 6.533], [1.629, 1.094, 8.057], [9.926, 3.493, 17.271], [0.963, 3.523, 8.22], [5.291, 8.882, 12.212], [9.302, 7.188, 9.529], [2.714, 10.218, 13.466], [2.076, 1.792, 11.53], [9.305, 7.933, 13.503], [5.644, 3.469, 10.854], [9.993, 4.145, 15.773], [0.136, 1.854, 14.146], [6.573, 4.87, 8.626], [2.074, 9.091, 7.711], [6.676, 9.672, 11.914], [3.573, 1.625, 10.9], [10.332, 4.509, 12.804], [3.285, 4.066, 10.184], [8.146, 9.425, 11.254], [6.244, 4.941, 7.019], [4.938, 7.596, 7.061], [1.471, 7.997, 8.706], [6.199, 8.6, 7.333], [1.042, 6.544, 6.182], [1.518, 5.007, 5.898], [0.704, 3.779, 6.618], [8.268, 1.492, 19.32], [0.827, 2.597, 17.348], [6.223, 6.761, 22.657], [9.723, 4.238, 22.467], [6.135, 3.856, 20.304], [7.973, 5.646, 22.949], [7.969, 9.525, 24.403], [4.13, 4.7, 16.552], [6.223, 4.236, 22.465], [7.994, 2.972, 20.676], [2.722, 6.76, 22.658], [9.625, 10.365, 18.82], [4.472, 5.646, 22.949], [0.971, 0.398, 22.935], [7.976, 7.086, 24.469], [5.658, 10.204, 18.706], [9.722, 1.517, 22.649], [4.456, 5.353, 20.674], [8.084, 5.47, 20.642], [10.218, 2.277, 19.785], [6.332, 2.132, 19.13], [4.47, 9.526, 24.407], [4.473, 7.085, 24.472], [0.999, 5.17, 20.702], [6.22, 9.489, 22.453], [4.471, 4.272, 24.418], [9.723, 6.763, 22.647], [4.47, 1.83, 24.464], [9.723, 9.492, 22.451], [6.223, 8.235, 24.039], [2.795, 3.394, 17.289], [2.462, 2.287, 19.272], [2.722, 9.486, 22.453], [9.659, 9.046, 20.33], [9.657, 4.136, 20.384], [2.004, 9.048, 14.339], [4.436, 8.126, 20.911], [0.971, 5.646, 22.948], [9.723, 8.234, 24.034], [0.973, 4.272, 24.42], [0.972, 1.829, 24.466], [4.369, 3.718, 18.769], [2.722, 8.235, 24.04], [2.722, 1.513, 22.647], [1.018, 7.969, 20.383], [0.979, 0.879, 18.804], [9.722, 2.979, 24.047], [6.222, 2.978, 24.045], [4.032, 1.652, 17.091], [1.045, 6.592, 18.861], [7.971, 4.272, 24.421], [8.681, 2.541, 17.589], [2.721, 4.236, 22.464], [5.428, 9.745, 15.759], [2.347, 5.0, 18.498], [4.471, 0.397, 22.933], [0.968, 7.085, 24.469], [6.222, 1.513, 22.651], [4.461, 1.403, 19.305], [2.962, 4.012, 20.4], [7.972, 1.83, 24.467], [2.772, 9.02, 20.432], [1.016, 10.515, 20.697], [6.166, 5.349, 14.5], [9.212, 9.116, 12.411], [0.971, 9.524, 24.406], [4.508, 5.858, 18.241], [7.972, 0.4, 22.934], [7.946, 10.584, 20.8], [4.415, 10.632, 20.869], [6.03, 9.139, 20.413], [2.722, 2.979, 24.043], [4.164, 5.002, 12.585], [0.564, 3.497, 14.318], [2.871, 10.231, 18.743], [5.614, 2.281, 14.636], [7.767, 7.027, 17.082], [5.862, 7.598, 18.89], [7.662, 6.738, 18.88], [9.571, 8.642, 14.962], [10.012, 4.74, 18.384], [4.494, 2.723, 20.96], [1.057, 7.401, 16.884], [0.756, 8.842, 15.811], [3.033, 7.458, 18.769], [4.405, 8.891, 17.624], [6.497, 7.266, 15.328], [3.166, 0.831, 14.564], [6.376, 5.867, 12.507], [0.92, 10.271, 16.865], [7.811, 8.117, 20.358], [4.773, 0.954, 15.51], [6.466, 5.159, 18.685], [9.622, 7.335, 19.004], [4.493, 4.155, 14.585], [4.829, 7.093, 16.624]]}, "notes_on_the_results": {"known_limit": "Where our DFT code holds a lanthanide's 4f shell in the core, it uses pslibrary's PAW files with an added f projector. That projector was set by agreement with VASP, so a repeat in VASP isn't wholly independent. "}, "run_times": ["melt and quench of 2 cells with the learned potential PET-MAD, 64 runs (168 atoms): 2,195 to 6,364 s each on 4 vCPUs (AMD EPYC, Intel Xeon).", "r²SCAN relaxation in our DFT code, 128 runs (168 atoms): 156 to 834 s each on 16 vCPUs (AMD EPYC, Intel Xeon).", "HSE06 single point in our DFT code, 4 runs (168 atoms): 662 to 961 s each on 16 vCPUs (AMD EPYC)."]}